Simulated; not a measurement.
{"formula": "Nb3TeI7", "space_group": "P6_3mc", "property": "electric field gradients and quadrupole couplings", "method": {"name": "r²SCAN+rVV10", "program": "dft", "known_error": "In our tests on 74 crystals, 83 quadrupole couplings of various elements lay typically 10% from the measured ones, and within 25% four times in five, though small ones can be far off."}, "notes": ["The gradients are for atoms at rest. Vzz is the tensor's principal value of largest size. A coupling is the size of eQVzz/h, for the isotope's tabulated quadrupole moment Q (Stone, IAEA, INDC(NDS)-0833, 2021). A site's number counts its element's sites in the structure's order.", "Spin–orbit coupling is left out, which can move the gradients at and beside Te and I. In our tests it moved some heavy elements' by next to nothing, and Bi's in Bi₂Se₃ by over half."], "caution": "Some of these results are doubtful; see the notes after them.", "values": {"sites": {"Nb": {"Vzz_1e21_V_per_m2": -8.84, "asymmetry": 0.0, "isotope": "93Nb", "quadrupole_coupling_size_MHz": 68.4, "highest_NQR_line_MHz": 11.4}, "Te": {"Vzz_1e21_V_per_m2": -4.55, "asymmetry": 0.0}, "I1": {"Vzz_1e21_V_per_m2": -16.4, "asymmetry": 0.0, "Vzz_axis": "along c", "isotope": "127I", "quadrupole_coupling_size_MHz": 272, "highest_NQR_line_MHz": 81.6}, "I2": {"Vzz_1e21_V_per_m2": -16.2, "asymmetry": 0.56, "Vzz_axis": "at 89° to its shortest bond (to Nb)", "isotope": "127I", "quadrupole_coupling_size_MHz": 270, "highest_NQR_line_MHz": 76.8}, "I3": {"Vzz_1e21_V_per_m2": -27.6, "asymmetry": 0.99, "isotope": "127I", "quadrupole_coupling_size_MHz": 459, "highest_NQR_line_MHz": 122}}}, "structure": {"cell": {"a": 7.664, "c": 13.939}, "sites": [["Nb", "6c", 0.132, 0.868, 0], ["Te", "2a", 0, 0, 0.1482], ["I", "2b", "1/3", "2/3", 0.8937], ["I", "6c", 0.1691, 0.8309, 0.3685], ["I", "6c", 0.4985, 0.5015, 0.6114]], "relaxed_in": "r²SCAN+rVV10", "starting_structure": "a calculated one from the Materials Project"}, "ground_state": {"method": "r²SCAN+rVV10", "program": "dft", "energy_above_hull_meV_per_atom": 0, "magnetic_order": "none"}, "notes_on_the_results": {"notes": ["By Löwdin's projections, I1's p orbital along the axis of Vzz holds 1.82 electrons, and the two across it 1.71 each on average; I2's p orbital along the axis of Vzz holds 1.76 electrons, and the two across it 1.65 each on average; I3's p orbital along the axis of Vzz holds 1.85 electrons, and the two across it 1.69 each on average. These counts move charge from anions to cations, so they compare only between sites with like neighbours, and to about 0.03 electron. In our tests an imbalance of under 0.2 electron followed the gradient poorly.", "Where the asymmetry is near 1, Vzz's sign and axis say little.", "The remaining notes are on the crystal's structure and ground state.", "The ground state's band edges weren't searched for again with spin–orbit coupling, so its gap with that may be too wide.", "At its size, the gap in r²SCAN+rVV10 is typically 20 to 40% too narrow, by our tests, and can be under half the real one."]}, "run_times": {"this_property": ["r²SCAN+rVV10 single point with electric field gradients (22 atoms, 75 k-points): 25 s on 16 vCPUs (Intel Xeon).", "r²SCAN+rVV10 single point (22 atoms, 75 k-points): 16 s on 16 vCPUs (AMD EPYC).", "Together these used 11 vCPU-minutes."]}}